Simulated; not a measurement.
{"formula": "Cr4O2SeS", "space_group": "Pm", "property": "Bader charges", "method": {"name": "r²SCAN, with Bader's analysis of the density", "program": "our DFT code", "known_error": "In our tests on over 100 crystals, our DFT code's and VASP's mean charges of an element differed by 0.01 e in the median, and by about 0.3 e at most, in perchlorates, where our DFT code's match a calculation with all the electrons."}, "notes": ["Sites are numbered by element in the order of the structure's list, and are given only where an element's atoms differ by 0.05 e or more.", "A Bader charge is not an oxidation state: in a salt it's usually smaller, and in an alloy it also counts how the atoms share the space.", "Our own script averages the atoms' charges, and gives any maximum of the density on a bond between two like atoms of a non-metal or metalloid to those atoms.", "The remaining notes are on the crystal's structure and ground state.", "r²SCAN can choose the wrong magnetic order, or give one to a crystal that really has none.", "r²SCAN puts the magnetic metals Cr, Fe and Co too low in energy beside many of their compounds, so this crystal's energy above the hull may be too high."], "caution": "The crystal's structure or ground state is in some doubt; see the notes after the results.", "structure": {"cell": {"a": 3.296, "b": 6.18, "c": 5.973, "beta": 104.03}, "sites": [["Cr", "1a", 0, 0, 0], ["Cr", "1b", 0.3632, 0.5, 0.8458], ["Cr", "2c", 0.6787, 0.2546, 0.4116], ["O", "1a", 0.5979, 0, 0.2042], ["O", "1b", 0.7625, 0.5, 0.6315], ["Se", "1a", 0.3524, 0, 0.6696], ["S", "1b", 0.9935, 0.5, 0.16]], "relaxed_in": "r²SCAN", "starting_structure": "a calculated one from the Open Quantum Materials Database"}, "values": {"mean_charges_e": {"Cr": 1.28, "O": -1.34, "Se": -1.16, "S": -1.28}, "charges_of_unlike_sites_e": {"Cr1": 1.23, "Cr2": 1.27, "Cr3": 1.31}, "mean_basin_volumes_Å3": {"Cr": 11.7, "O": 12.0, "Se": 24.6, "S": 22.7}}, "ground_state": {"method": "r²SCAN", "program": "our DFT code", "energy_above_hull_meV_per_atom": 161, "magnetic_order": "antiferromagnetic"}, "notes_on_the_results": {"notes": ["The remaining notes are on the crystal's structure and ground state.", "The crystal's relaxation began in space group Amm2 with 8 atoms in the primitive cell, and didn't keep that symmetry.", "Without a U, the gap in r²SCAN of a compound with moments on an open d shell can be several times too narrow."]}, "run_times": {"this_property": ["Our DFT code, r²SCAN single point with Bader charges (16 atoms, 160 k-points, spin-polarised): 29 s on 16 vCPUs (AMD EPYC)."]}}